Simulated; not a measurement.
{"formula": "CaNi2PaO6", "space_group": "P2_1", "property": "Bader charges", "method": {"name": "r²SCAN+U (U = 2.4 eV on Ni), with Bader's analysis of the density", "program": "our DFT code", "known_error": "In our tests on over 100 crystals, our DFT code's and VASP's mean charges of an element differed by 0.01 e in the median, and by about 0.3 e at most, in perchlorates, where our DFT code's match a calculation with all the electrons."}, "notes": ["Sites are numbered by element in the order of the structure's list, and are given only where an element's atoms differ by 0.05 e or more.", "A Bader charge is not an oxidation state: in a salt it's usually smaller, and in an alloy it also counts how the atoms share the space.", "Our own script averages the atoms' charges, and gives any maximum of the density on a bond between two like atoms of a non-metal or metalloid to those atoms.", "The values leave out spin–orbit coupling.", "The remaining notes are on the crystal's structure and ground state.", "Few compounds of Pa have been made, so a missing competing phase is likelier than usual.", "In our tests on oxides of divalent Mn or Ni, the gap in r²SCAN with a U was mostly too narrow, by up to 1.8 eV.", "r²SCAN+U can choose the wrong magnetic order, or give one to a crystal that really has none.", "With a U, an order of the d orbitals can distort a crystal far more than it really does."], "caution": "The crystal's structure or ground state is in some doubt; see the notes after the results.", "structure": {"cell": {"a": 5.91, "b": 5.4, "c": 8.069, "beta": 99.49}, "sites": [["Ca", "2a", 0.152, 0, 0.3421], ["Ni", "2a", 0.1831, 0.4914, 0.0751], ["Ni", "2a", 0.3142, 0.4926, 0.4464], ["Pa", "2a", 0.3032, 0.9429, 0.796], ["O", "2a", 0.0259, 0.7, 0.9146], ["O", "2a", 0.0351, 0.6258, 0.2545], ["O", "2a", 0.1704, 0.7076, 0.5958], ["O", "2a", 0.3675, 0.2991, 0.2404], ["O", "2a", 0.3977, 0.1827, 0.583], ["O", "2a", 0.4416, 0.6769, 0.0417]], "relaxed_in": "r²SCAN+U (U = 2.4 eV on Ni)", "starting_structure": "a calculated one from the Alexandria database"}, "values": {"mean_charges_e": {"Ca": 1.59, "Ni": 1.33, "Pa": 2.98, "O": -1.2}, "charges_of_unlike_sites_e": {"Ni1": 1.39, "Ni2": 1.27, "O1": -1.13, "O2": -1.24, "O3": -1.28, "O4": -1.15, "O5": -1.29, "O6": -1.13}, "mean_basin_volumes_Å3": {"Ca": 11.9, "Ni": 9.5, "Pa": 15.9, "O": 13.3}}, "ground_state": {"method": "r²SCAN+U", "program": "our DFT code", "energy_above_hull_meV_per_atom": 218, "magnetic_order": "ferrimagnetic", "kind_of_order_is_decided_in_this_method": false}, "notes_on_the_results": {"notes": ["The remaining notes are on the crystal's structure and ground state.", "The crystal's relaxation moved far from the starting structure.", "The crystal's relaxation began in space group P2_1/c with 20 atoms in the primitive cell, and didn't keep that symmetry.", "The magnetic order is undecided, since a start with parallel spins from this structure ends lower.", "The pattern of the opposed spins is in doubt, since the order that was lowest in rougher runs seems to lack a change of structure by which the ground state gained.", "Against the structure on which the magnetic orders were first compared, the lowest one's relaxation strains the crystal by up to 7.7% and shifts atoms by up to 1.02 Å.", "Relaxed from the crystal's structure, a start with parallel spins ends as low or lower, so the magnetic order is in doubt."]}, "run_times": {"this_property": ["Our DFT code, r²SCAN+U single point with Bader charges (20 atoms, 336 k-points, spin-polarised): 3.5 min on 16 vCPUs (Intel Xeon)."]}}